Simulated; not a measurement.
{"formula": "BaCu2ZrS4", "space_group": "I222", "property": "piezoelectric response", "method": {"name": "r²SCAN, from the Berry phases and stresses of strained cells, the Born charges and the vibrations at Γ, at 0 K", "program": "dft", "known_error": "In our tests of r²SCAN on three crystals like wurtzite, d₃₃ was 2 to 20% from the measured one, and a soft crystal's coefficients, or those whose electrons' and atoms' parts largely cancel, can be much further off."}, "notes": ["The coefficients are the independent ones of one domain, in Voigt's notation, with x along a and y in the plane of a and b. e is for a held strain, and d for a free crystal. Both change sign in the inverted crystal.", "The remaining notes are on the crystal's structure and ground state.", "r²SCAN puts Cu's and Ag's filled d levels too high, so such a compound's gap is typically 0.6 to 1.1 eV too narrow, and can close."], "caution": "Some of these results are doubtful; see the notes after them.", "structure": {"cell": {"a": 6.176, "b": 7.505, "c": 8.335}, "sites": [["Ba", "2a", 0, 0, 0], ["Cu", "4j", 0, 0.5, 0.1497], ["Zr", "2c", 0, 0, 0.5], ["S", "8k", 0.2252, 0.1794, 0.3236]], "relaxed_in": "r²SCAN", "starting_structure": "a calculated one from the Alexandria database"}, "values": {"largest_longitudinal_e_C_per_m2": 0.08, "largest_longitudinal_d_pC_per_N": null, "largest_shear_d_pC_per_N": null, "size_of_hydrostatic_d_pC_per_N": 0.0, "largest_longitudinal_g_mV_m_per_N": null, "largest_thickness_coupling_k2_percent": 0.2, "largest_shear_thickness_coupling_k2_percent": null, "largest_clamped_film_e31f_C_per_m2": 0.43, "largest_harvesting_figure_GPa": 1.5, "e_C_per_m2": {"e14": 0.3, "e25": -0.4, "e36": -0.11}, "d_pC_per_N": null, "elastic_constants_GPa": {"C11": 83.9, "C12": 25.3, "C13": 22.4, "C22": 44.4, "C23": 17.6, "C33": 58.4, "C44": 4.0, "C55": 7.6, "C66": 22.8}}, "ground_state": {"method": "r²SCAN", "program": "dft", "energy_above_hull_meV_per_atom": 93, "magnetic_order": "none"}, "notes_on_the_results": {"notes": ["Strain coefficients, for a free crystal, as calculated but too unsure to count: d₁₄ = 75.3, d₂₅ = −52.2 and d₃₆ = −5.0 pC/N.", "The longitudinal e is largest in size along (x, y, z) = (0.58, 0.58, 0.58), at −0.08 C/m². Of that, +0.34 comes from the electrons with the atoms held, and −0.42 from the atoms' shifts.", "A plate's most nearly longitudinal thickness vibration has a coupling k² of up to 0.2%, with the plate's normal along (x, y, z) = (0.42, 0.65, 0.63). Along it, the static permittivity with the cell held is 13.4, and the stiffness against stretching is 45 GPa. A shear thickness vibration's k² is too unsure to count as a result, since a small error in the forces would change it by more than a quarter.", "In a film that its substrate holds in the plane, the transverse coefficient e₃₁,f, which is the charge on its faces for a stretch in the plane, is up to 0.43 C/m² in size, with the film's normal along (x, y, z) = (0.56, 0.75, 0.36). With that normal, e₃₁,f is +0.43 C/m² for a stretch along (x, y, z) = (0.73, −0.23, −0.64), against −0.25 for one across that. Of the +0.43, −0.41 comes from the electrons with the atoms held, and +0.84 from the atoms' shifts. The harvesting figure e₃₁,f²/ε is up to 1.5 GPa, with the normal along (x, y, z) = (0.60, 0.66, 0.44), where the film's relative permittivity is 14.1.", "The strain coefficients d are too unsure to count one by one, since together they would change by more than a quarter with C₁₁, C₂₂, … C₆₆ each 1 GPa stiffer and the vibrations stiffer by their likely error. Most of that change comes from the vibrations, the lowest of which is at 29 cm⁻¹. So stiffened, the largest longitudinal d would be 1.6 pC/N, a plate's largest voltage coefficient g would be 13.5 mV m/N and the largest shear coefficient would be 35.8 pC/N. The crystal isn't polar, so an equal pressure on all sides gives no polarisation.", "Those oversensitive figures came out as follows: the shear k² 4.0%, the largest longitudinal d 3.5 pC/N, a plate's largest g 26.3 mV m/N and the largest shear coefficient 75.3 pC/N.", "The electrons' and the atoms' parts largely cancel, so e and the figures that follow from it are rough."]}, "run_times": {"this_property": ["r²SCAN DFPT Γ-point phonons, permittivity and Born charges with their ground state (8 atoms, 96 k-points, further k-points of its own for the field's response): 41 s on 16 vCPUs (Intel Xeon).", "r²SCAN DFPT Γ-point phonons with their ground state (8 atoms, 320 k-points): 2.1 min on 16 vCPUs (Intel Xeon).", "r²SCAN single point with Berry-phase polarisation, 7 runs (8 atoms, 6×6×6 k-mesh): 23 to 33 s each on 4 vCPUs (Intel Xeon), summing to 3.6 min.", "Together these used 60 vCPU-minutes."]}}